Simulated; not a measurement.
{"formula": "CuAu5Ga2", "space_group": "Pbam", "property": "Bader charges", "method": {"name": "r²SCAN, with Bader's analysis of the density", "program": "our DFT code", "known_error": "In our tests on over 100 crystals, our DFT code's and VASP's mean charges of an element differed by 0.01 e in the median, and by about 0.3 e at most, in perchlorates, where our DFT code's match a calculation with all the electrons."}, "notes": ["Sites are numbered by element in the order of the structure's list, and are given only where an element's atoms differ by 0.05 e or more.", "A Bader charge is not an oxidation state: in a salt it's usually smaller, and in an alloy it also counts how the atoms share the space.", "Our own script averages the atoms' charges, and gives any maximum of the density on a bond between two like atoms of a non-metal or metalloid to those atoms.", "Electrons between the atoms, as in an electride, count as an atom's unless the density has a maximum there.", "The values leave out spin–orbit coupling."], "structure": {"cell": {"a": 5.631, "b": 10.333, "c": 4.647}, "sites": [["Cu", "2a", 0, 0, 0], ["Au", "2c", 0, 0.5, 0], ["Au", "4g", 0.2053, 0.2481, 0], ["Au", "4h", 0.197, 0.0897, 0.5], ["Ga", "4h", 0.1764, 0.352, 0.5]], "relaxed_in": "r²SCAN", "starting_structure": "a calculated one from the Alexandria database"}, "values": {"mean_charges_e": {"Cu": 0.41, "Au": -0.37, "Ga": 0.73}, "charges_of_unlike_sites_e": {"Au1": -0.2, "Au2": -0.33, "Au3": -0.5}, "mean_basin_volumes_Å3": {"Cu": 12.0, "Au": 19.5, "Ga": 12.9}}, "ground_state": {"method": "r²SCAN", "program": "our DFT code", "energy_above_hull_meV_per_atom": 61, "magnetic_order": "none"}, "run_times": {"this_property": ["Our DFT code, r²SCAN single point with Bader charges (16 atoms, 336 k-points): 29 s on 16 vCPUs (Intel Xeon)."]}}